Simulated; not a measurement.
{"formula": "PdPt2Sn4", "space_group": "C2/m", "property": "relaxed structure and formation energy", "method": {"name": "r²SCAN", "program": "our DFT code", "known_error": "On alloys and other crystals with few anions or none in our tests, it missed measured formation enthalpies by 0.05 eV per atom and volumes by 1.5% on average. Its competing phases and elements may have used any of our builds. Put on one zero, their energies agreed within 0.13 meV per atom in nine of ten, but about one magnetic run in fifty ended in another state."}, "notes": ["The values with spin–orbit coupling rest on a further run, with no atom moved. All the others leave it out. In our tests on six compounds, our DFT code and VASP differed by 0.01 eV per atom on average in the coupling's effect on the formation energy.", "The hull is built from a list of measured and predicted phases of these elements, in the same method. Most of those were relaxed by a learned potential and then loosely by DFT, which in a few left the potential's cell as it was.", "In our tests the cohesive energies of 22 transition metals missed by 0.4 eV per atom on average, and a compound carries its elements' errors in proportion.", "The states at the Fermi level are averaged over about 0.1 eV.", "A label such as Sn1 counts that element's sites, in the structure's order.", "The formation energy is relative to fcc Pd (ferromagnetic in r²SCAN, unlike the real metal; the moments lower that metal by about 10 meV per Pd atom), fcc Pt and grey Sn.", "r²SCAN puts grey tin, the reference for Sn, about 0.1 eV per atom too far below white tin, the metal (against the real difference in Mehl et al., arXiv:2010.07168). So a metal's formation energy can be about 0.1 eV too high for each Sn atom, as our fit to measured intermetallics also finds, with a wide scatter. That changes its energy above the hull only where elemental Sn is a competing phase."], "caution": "Some of these results are doubtful; see the notes after them.", "values": {"formation_energy_eV_per_atom": -0.468, "energy_above_hull_meV_per_atom": 41, "cohesive_energy_eV_per_atom": 4.54, "band_gap_eV": 0.0, "states_at_fermi_level_per_eV_per_atom": 0.38, "unenhanced_sommerfeld_coefficient_mJ_per_K2_per_mol_of_atoms": 0.9, "density_g_per_cm3": 10.69, "volume_Å3_per_atom": 21.55, "magnetic_order": "none", "formation_energy_with_spin_orbit_eV_per_atom": -0.444, "band_gap_with_spin_orbit_eV": 0.0, "states_at_fermi_level_with_spin_orbit_per_eV_per_atom": 0.38, "dimensions_of_bonding": 3, "is_polar": false, "nearest_neighbours_Å": {"Pt–Sn": 2.69, "Pd–Sn": 2.72}, "neighbours": {"Pd": "6 Sn (4 at 2.72 and 2 at 2.74 Å) and 2 Pt at 2.92 Å", "Pt": "6 Sn at 2.69 to 2.75 Å and 1 Pd at 2.92 Å", "Sn1": "3 Pt (2 at 2.70 and 1 at 2.74 Å), 1 Pd at 2.74 Å and 1 Sn at 2.95 Å", "Sn2": "3 Pt (1 at 2.69 and 2 at 2.75 Å) and 2 Pd at 2.72 Å"}, "shortest_distances_of_other_pairs_Å": {"Pt–Pt": 3.53, "Pd–Pd": 3.93}, "lowest_mixture_of_other_formulas": [{"formula": "Pt2Sn3", "space_group": "P6_3/mmc", "share_of_atoms": 0.714, "formation_energy_eV_per_atom": -0.511, "structure_is_from": "the Materials Project"}, {"formula": "PdSn", "space_group": "Pnma", "share_of_atoms": 0.286, "formation_energy_eV_per_atom": -0.503, "structure_is_from": "the Materials Project"}], "energy_above_that_mixture_meV_per_atom": 41}, "structure": {"cell": {"a": 13.077, "b": 3.927, "c": 6.665, "beta": 118.17}, "sites": [["Pd", "2a", 0, 0, 0], ["Pt", "4i", 0.2514, 0, 0.2817], ["Sn", "4i", 0.1033, 0, 0.4652], ["Sn", "4i", 0.3643, 0, 0.033]], "relaxed_in": "r²SCAN", "before_relaxation": {"source": "a calculated one from the Alexandria database", "space_group": "P-1", "cell": {"a": 3.897, "b": 6.771, "c": 6.88, "alpha": 116.65, "beta": 105.83, "gamma": 91.51}, "sites": [["Pd", "1a", 0, 0, 0], ["Pt", "2i", 0.2635, 0.2842, 0.5021], ["Sn", "2i", 0.0847, 0.4604, 0.2026], ["Sn", "2i", 0.3655, 0.038, 0.7282]]}}, "notes_on_the_results": {"notes": ["DFT reaches this structure both by itself and after a learned potential has taken the relaxation's first steps. No distortion of lower symmetry was looked for, except any that an order of spins or orbitals brings, so the crystal may be unstable against one.", "The crystal's relaxation began in space group P-1 with 7 atoms in the primitive cell, and ended within 0.03 Å of the higher symmetry of space group C2/m.", "Another structure of this formula, one from Alexandria in space group R-3m, lies 34 meV per atom below the crystal. That structure has a formation energy of −0.502 eV per atom and 21.3 Å³ per atom, and is listed with 7 atoms in its primitive cell. On its own mesh of k-points, that structure's gap is zero in r²SCAN.", "No lower state came from starting with parallel spins."]}, "run_times": {"relaxation_and_ground_state": ["The learned potential PET-MAD, first guess at the structure, which DFT may not use (7 atoms): 15 s on 4 vCPUs (AMD EPYC).", "Our DFT code, r²SCAN single point, 3 runs (7 atoms): from 16 s to 17 s (both of those: 72 k-points, spin-polarised) on 4 vCPUs (Intel Xeon), summing to 49 s.", "Our DFT code, r²SCAN single point, 2 runs (7 atoms, 225 k-points, spin-polarised, light settings): 5 to 18 s each on 16 vCPUs.", "Our DFT code, r²SCAN relaxation, 4 runs (7 atoms): from 10 s (96 k-points, 5 steps) to 70 s (616 k-points, 9 steps) on 16 vCPUs (Intel Xeon), summing to 2.4 min.", "Our DFT code, r²SCAN single point with band energies (7 atoms, 300 k-points, bands at 734 k-points): 21 s on 16 vCPUs (Intel Xeon).", "Our DFT code, r²SCAN single point with density of states (7 atoms, 144 k-points, 1,152-point k-mesh for the density of states): 14 s on 16 vCPUs (Intel Xeon).", "Our DFT code, r²SCAN+SOC single point with density of states (7 atoms, 144 k-points, 1,152-point k-mesh for the density of states): 77 s on 16 vCPUs (Intel Xeon).", "Together these used 79 vCPU-minutes."]}}